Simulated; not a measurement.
{"formula": "Sc2Rh5GeSi2", "space_group": "P4/mbm", "property": "orbital make-up of the electronic states", "method": {"name": "r²SCAN, with Löwdin's projections of the states", "program": "our DFT code", "known_error": "In our tests on 61 crystals, our DFT code and VASP agreed within 0.05 eV on a centre and 1 point on a share nine times in ten, but another choice of orbitals often changes a share by 10 to 60% of itself, and typically moves a centre by 0.1 eV, or by 0.3 for an early metal's d and 0.7 for a metal's p."}, "notes": ["Our DFT code projects the states on free atoms' orbitals, made orthogonal by Löwdin's method, and our own script averages over energy, so counts and shares are approximate.", "A shell's centre is the mean energy of the middle 80% of its filled states, over all its element's atoms, and its marks are the means around their 10% and 90% points. Its count includes its share of the bonds, so a formally empty shell has one too.", "Energies are from the Fermi level, and states are counted down to −12 eV, or −17 for Sc 3d, Ge 4s, Ge 4p and Si 3p. A shell may have gaps between its marks, so its centre is a mean and needn't be a level. Weight in a distant band can pull a mark far out, and the centre too.", "Densities of states are of both spins, and are converged to about 5%, except beside narrow peaks and in dips. Those at the Fermi level are averaged over about 0.1 eV, so beside a steep edge they take in its tail.", "The rest of the states lies in shells that aren't named, such as most elements' outer s, or in no orbital, as between the atoms. Most metals' empty p shells aren't projected on, so their neighbours' counts and shares take in part of that weight.", "The d shell of Sc is wide enough to take in part of the neighbours' states, so its weight in the filled states and at the Fermi level can be too high."], "values": {"filled_shells": {"Sc 3d": {"electrons_per_atom": 1.7, "centre_eV": -3.01, "lower_mark_eV": -6.6, "upper_mark_eV": -0.7}, "Rh 4d": {"electrons_per_atom": 8.4, "centre_eV": -3.37, "lower_mark_eV": -5.7, "upper_mark_eV": -1.6}, "Ge 4s": {"electrons_per_atom": 1.4, "centre_eV": -9.54, "lower_mark_eV": -10.9, "upper_mark_eV": -4.6}, "Ge 4p": {"electrons_per_atom": 2.8, "centre_eV": -4.06, "lower_mark_eV": -6.3, "upper_mark_eV": -1.2}, "Si 3p": {"electrons_per_atom": 2.7, "centre_eV": -4.94, "lower_mark_eV": -6.7, "upper_mark_eV": -1.8}}, "states_at_the_fermi_level_per_eV_per_atom": 0.42, "mean_states_per_eV_per_atom_in_ranges_from_the_fermi_level": {"−1.5 to 0 eV": 0.37, "−0.3 to 0 eV": 0.35, "0 to 0.3 eV": 0.57, "0 to 1.5 eV": 0.74}, "shares_at_the_fermi_level_percent": {"Rh 4d": 42, "Sc 3d": 22, "Si 3p": 7, "Ge 4p": 5, "Ge 4s": 1, "the rest": 22}, "states_at_the_fermi_level_per_eV_per_atom_of_its_element": {"Sc 3d": 0.46, "Rh 4d": 0.35, "Ge 4s": 0.058, "Ge 4p": 0.23, "Si 3p": 0.14}}, "structure": {"cell": {"a": 9.345, "c": 3.431}, "sites": [["Sc", "4g", 0.1734, 0.6734, 0], ["Rh", "2c", 0, 0.5, 0.5], ["Rh", "8j", 0.0712, 0.2075, 0.5], ["Ge", "2a", 0, 0, 0], ["Si", "4g", 0.3747, 0.8747, 0]], "relaxed_in": "r²SCAN", "starting_structure": "a calculated one from the Alexandria database"}, "ground_state": {"method": "r²SCAN", "program": "our DFT code", "energy_above_hull_meV_per_atom": 74, "magnetic_order": "none"}, "notes_on_the_results": {"notes": ["Within 1.5 eV of the Fermi level the density of states, per eV and atom and averaged over about 0.1 eV, is highest (1.15) at +0.95 eV. It stays above half of that from +0.53 to +1.38 eV. Within 1.5 eV of the Fermi level it is lowest (0.18) at −0.80 eV."]}, "run_times": {"this_property": ["Our DFT code, r²SCAN single point with density of states (20 atoms, 160 k-points, 931-point k-mesh for the density of states): 75 s on 16 vCPUs (Intel Xeon)."]}}